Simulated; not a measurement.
{"formula": "V4Mo2Al3C3", "space_group": "C2/c", "property": "electric field gradients and quadrupole couplings", "method": {"name": "r²SCAN", "program": "dft", "known_error": "In our tests on 74 crystals, 83 quadrupole couplings of various elements lay typically 10% from the measured ones, and within 25% four times in five, though small ones can be far off."}, "notes": ["The gradients are for atoms at rest. Vzz is the tensor's principal value of largest size. A coupling is the size of eQVzz/h, for the isotope's tabulated quadrupole moment Q (Stone, IAEA, INDC(NDS)-0833, 2021). A site's number counts its element's sites in the structure's order."], "structure": {"cell": {"a": 8.804, "b": 5.085, "c": 13.505, "beta": 102.53}, "sites": [["V", "8f", 0.1116, 0.085, 0.0848], ["V", "8f", 0.2226, 0.0825, 0.4152], ["Mo", "8f", 0.0525, 0.4177, 0.9101], ["Al", "4e", 0, 0.9282, 0.25], ["Al", "8f", 0.1727, 0.4104, 0.2503], ["C", "4c", 0.25, 0.25, 0], ["C", "8f", 0.086, 0.2421, 0.5]], "relaxed_in": "r²SCAN", "starting_structure": "a calculated one from the Open Quantum Materials Database"}, "values": {"sites": {"V1": {"Vzz_1e21_V_per_m2": 1.26, "asymmetry": 0.22, "isotope": "51V", "quadrupole_coupling_size_MHz": 1.59, "highest_NQR_line_MHz": 0.338}, "V2": {"Vzz_1e21_V_per_m2": 1.26, "asymmetry": 0.24, "isotope": "51V", "quadrupole_coupling_size_MHz": 1.58, "highest_NQR_line_MHz": 0.338}, "Mo": {"Vzz_1e21_V_per_m2": 3.32, "asymmetry": 0.18, "isotope": "95Mo", "quadrupole_coupling_size_MHz": 1.77, "highest_NQR_line_MHz": 0.527}, "Al1": {"Vzz_1e21_V_per_m2": -3.54, "asymmetry": 0.12, "Vzz_axis": "at 37° to its shortest bond (to V)", "isotope": "27Al", "quadrupole_coupling_size_MHz": 12.5, "highest_NQR_line_MHz": 3.75}, "Al2": {"Vzz_1e21_V_per_m2": -3.56, "asymmetry": 0.13, "Vzz_axis": "at 37° to its shortest bond (to V)", "isotope": "27Al", "quadrupole_coupling_size_MHz": 12.6, "highest_NQR_line_MHz": 3.77}, "C1": {"Vzz_1e21_V_per_m2": 0.18, "asymmetry": 0.53}, "C2": {"Vzz_1e21_V_per_m2": -0.13, "asymmetry": 0.61}}}, "ground_state": {"method": "r²SCAN", "program": "dft", "energy_above_hull_meV_per_atom": 68, "magnetic_order": "none"}, "notes_on_the_results": {"notes": ["By Löwdin's projections, Al1's p orbital along the axis of Vzz holds 0.97 electrons, and the two across it 0.69 each on average; Al2's p orbital along the axis of Vzz holds 0.97 electrons, and the two across it 0.69 each on average. These counts move charge from anions to cations, so they compare only between sites with like neighbours, and to about 0.03 electron. In our tests such counts followed large changes of a gradient, but not always those of about 10%.", "At V1, V2, Mo, C1 and C2, a coarser mesh of k-points may change the gradient by up to a quarter, or by 0.04 × 10²¹ V/m² where it is small."]}, "run_times": {"this_property": ["r²SCAN single point with electric field gradients, 2 runs (24 atoms): 21 s (297 k-points) and 32 s (676 k-points) on 16 vCPUs (AMD EPYC).", "r²SCAN single point (24 atoms, 297 k-points): 29 s on 16 vCPUs (AMD EPYC).", "Together these used 22 vCPU-minutes."]}}